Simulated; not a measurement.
{"fragment": "Si2H6", "formula": "Si2H6", "face": "Ir(211)", "about": "Part of a network of reactions for the thermal atomic layer deposition of Ir on itself. The slab was cut from the crystal at rev-vdW-DF2's lattice (a = 3.859 Å), and is 8.5 Å thick, with its lowest 50% of atoms held. It has (111) terraces three atoms wide, between (100) steps. In rev-vdW-DF2's tests of this slab with Cl, CO and an adatom, a finer k-mesh than the energies' moved an energy of adsorption by up to 0.008 eV (0.4%), a wider cell (where the site was the same) by 0.009 eV (0.5%), and more held layers by 0.02 eV (1.2%), where the percentages are of those energies' mean size.", "method": "Plane-wave PAW DFT. rev-vdW-DF2 made the structures and vibrations, from starts that learned potentials proposed, and r²SCAN+rVV10, optB88-vdW and RPBE are single points on those structures. optB88-vdW is close kin to rev-vdW-DF2, so their agreement shows little, and RPBE has no dispersion, so it binds large fragments too weakly. A star marks what is adsorbed. Each fragment is alone in its cell on a clean face, where a film that grows is crowded and rough. Energies are electronic, with no zero-point energy unless they say so. The slab is Ir72, with its lowest 36 atoms held, in a cell of 1.09 nm² by 25 Å, with a dipole correction. Its k-mesh is 2×2 shifted for structures and 3×3 shifted for energies, which are extrapolated from a Gaussian smearing of 0.2 eV. Each energy had a search for lower electronic states. rev-vdW-DF2's also tested for a magnet, and the other methods have spin only where it found one. Free molecules and solids were relaxed in rev-vdW-DF2 too, in cells and meshes of their own, and each method has one cutoff for them and the slab. Atoms count as bonded within 1.22 times the sum of their covalent radii plus 0.1 Å, and hollows of different stacking aren't told apart. Wavenumbers are with the slab held still, so by the reduced mass the stretch of a bond to one of its atoms is too low, by up to about half where that atom is much the lighter.", "search": "The learned potential PET-MAD relaxed 40 starts, which were made by bringing the free molecule down onto the face, so a form that lies behind a barrier isn't among them. Another learned potential relaxed 96 more starts. DFT relaxed 2 of the proposed structures.", "known_errors": ["Against 9 binding energies of H, O and small molecules on Ru, Rh and Ir, derived from measurements, the mean absolute error was 0.33 eV (29% of the mean size) in rev-vdW-DF2, 0.49 (43%) in r²SCAN+rVV10, 0.33 (29%) in optB88-vdW and 0.29 (25%) in RPBE. In rev-vdW-DF2, all of them were too strong. RPBE's error is mostly that of NH₃ and two alkanes, which it binds too weakly or not at all. In rev-vdW-DF2, 7 differences between them of over 0.2 eV (0.61 on average) were 25% off, and 100% had the right sign. So rev-vdW-DF2 missed our pass mark (0.2 eV and 25%, with differences under 50% off and 85% right in sign). Trends between faces are barely tested. No measured case had a halogen, a precursor or a large ligand, or was on Mo or a compound.", "A random 75 early fragments were searched again, about three times as hard and from another seed. In rev-vdW-DF2 that found a state over 0.1 eV lower (3% of a mean formation energy) in 6 of them, by at most 0.8 eV. The larger ones among them had had about 50 to 65 starts on PET-MAD, where later ones have 112."], "first_starts_that_became_something_else_on_PET-MAD": {"SiHSiH* + 4 H*": 7, "2 SiH* + 4 H*": 7, "SiH3Si* + 3 H*": 5, "SiH2* + SiH* + 3 H*": 5, "others": 16}, "outcome": "No minimum was found in which it stays whole. In rev-vdW-DF2 the lowest of its starts relaxed to SiH2* + SiH* + 3 H*.", "run_times": ["a search for a fragment's poses with the learned potential PET-MAD (80 atoms): 322 s on 16 vCPUs (Intel Xeon).", "relaxations with a learned potential, and not DFT (80 atoms): 26 s on one shared H100.", "rev-vdW-DF2 relaxation of a slab, 3 runs (72 to 80 atoms): 37 to 554 s each on 16 vCPUs (AMD EPYC, Intel Xeon).", "rev-vdW-DF2 single point on a slab, with a search for lower electronic states, 2 runs (72 atoms): 23 to 314 s each on 16 vCPUs (AMD EPYC).", "r²SCAN+rVV10 single point on a slab, with a search for lower electronic states (72 atoms): 120 s on 16 vCPUs (AMD EPYC).", "optB88-vdW single point on a slab, with a search for lower electronic states (72 atoms): 48 s on 16 vCPUs (AMD EPYC).", "RPBE single point on a slab, with a search for lower electronic states (72 atoms): 37 s on 16 vCPUs (AMD EPYC)."]}